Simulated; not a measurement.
{"formula": "Y3Ir3Si2", "space_group": "Pnma", "property": "orbital make-up of the electronic states", "method": {"name": "r²SCAN, with Löwdin's projections of the states", "program": "our DFT code", "known_error": "In our tests on 61 crystals, our DFT code and VASP agreed within 0.05 eV on a centre and 1 point on a share nine times in ten, but another choice of orbitals often changes a share by 10 to 60% of itself, and typically moves a centre by 0.1 eV, or by 0.3 for an early metal's d and 0.7 for a metal's p."}, "notes": ["Our DFT code projects the states on free atoms' orbitals, made orthogonal by Löwdin's method, and our own script averages over energy, so counts and shares are approximate.", "A shell's centre is the mean energy of the middle 80% of its filled states, over all its element's atoms, and its marks are the means around their 10% and 90% points. Its count includes its share of the bonds, so a formally empty shell has one too.", "Energies are from the Fermi level, and states are counted down to −12 eV, or −17 for Y 4d and Si 3p. A shell may have gaps between its marks, so its centre is a mean and needn't be a level. Weight in a distant band can pull a mark far out, and the centre too.", "Densities of states are of both spins, and are converged to about 5%, except beside narrow peaks and in dips. Those at the Fermi level are averaged over about 0.1 eV, so beside a steep edge they take in its tail.", "The rest of the states lies in shells that aren't named, such as most elements' outer s, or in no orbital, as between the atoms. Most metals' empty p shells aren't projected on, so their neighbours' counts and shares take in part of that weight.", "The d shell of Y is wide enough to take in part of the neighbours' states, so its weight in the filled states and at the Fermi level can be too high.", "These states are calculated without spin–orbit coupling, which would split Ir 5d."], "structure": {"cell": {"a": 7.557, "b": 14.709, "c": 5.537}, "sites": [["Y", "4c", 0.1717, 0.25, 0.0971], ["Y", "8d", 0.0269, 0.1078, 0.6325], ["Ir", "4c", 0.3219, 0.25, 0.5819], ["Ir", "8d", 0.1669, 0.0401, 0.1024], ["Si", "8d", 0.1251, 0.602, 0.8777]], "relaxed_in": "r²SCAN", "starting_structure": "a calculated one from the Alexandria database"}, "values": {"filled_shells": {"Y 4d": {"electrons_per_atom": 2.0, "centre_eV": -2.59, "lower_mark_eV": -6.3, "upper_mark_eV": -0.4}, "Ir 5d": {"electrons_per_atom": 8.1, "centre_eV": -2.87, "lower_mark_eV": -4.8, "upper_mark_eV": -1.4}, "Si 3p": {"electrons_per_atom": 2.9, "centre_eV": -3.87, "lower_mark_eV": -5.8, "upper_mark_eV": -0.8}}, "states_at_the_fermi_level_per_eV_per_atom": 0.46, "mean_states_per_eV_per_atom_in_ranges_from_the_fermi_level": {"−1.5 to 0 eV": 0.55, "−0.3 to 0 eV": 0.54, "0 to 0.3 eV": 0.49, "0 to 1.5 eV": 0.52}, "shares_at_the_fermi_level_percent": {"Y 4d": 45, "Ir 5d": 23, "Si 3p": 15, "the rest": 18}, "states_at_the_fermi_level_per_eV_per_atom_of_its_element": {"Y 4d": 0.55, "Ir 5d": 0.28, "Si 3p": 0.27}}, "ground_state": {"method": "r²SCAN", "program": "our DFT code", "energy_above_hull_meV_per_atom": 0, "magnetic_order": "none"}, "notes_on_the_results": {"notes": ["Within 1.5 eV of the Fermi level the density of states, per eV and atom and averaged over about 0.1 eV, is highest (0.81) at +1.25 eV. Within 1.5 eV of the Fermi level it is lowest (0.37) at +0.95 eV."]}, "run_times": {"this_property": ["Our DFT code, r²SCAN single point with density of states (32 atoms, 105 k-points, 540-point k-mesh for the density of states): 2.7 min on 16 vCPUs (Intel Xeon)."]}}